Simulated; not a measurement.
{"subject": "Diffusion of one Ir adatom at an A step (with a square microfacet), with Ge in every second site of its edge, of Ir(111)", "series": ["Ir adatoms at an A step (with a square microfacet) of Ir(111), with a solute in its edge, in which the solute changes"], "substrate": "The cell has Ir₇₈Ge₂ and one adatom, in 10.84 × 11.18 Å at 90°, and is 24.3 Å high. It was cut from the fcc crystal (a = 3.834 Å in r²SCAN+rVV10), with close-packed rows along x, and its lowest 40 atoms are held. The slab is the vicinal (3 2 2) face, whose straight steps have no kinks and lie only four or five rows apart. The added element's arrangement is a chosen model, and wasn't compared with others, such as mixed, clustered or misfitted ones. The clean slab was relaxed in each semilocal method, also from one random shake, which found nothing lower by over 0.02 eV. No other reconstruction was tried, whatever the real face does.", "method": {"r²SCAN+rVV10": "Plane-wave PAW in the DFT code, with a cutoff of 570 eV (the middle of a smooth one), 3 × 3 k-points centred on Γ, Gaussian smearing of 0.15 eV extrapolated to zero, and a dipole correction. Spin is collinear, with a free moment. Each site and saddle is converged to 0.03 eV/Å on DFT's own forces, and each saddle's DFT curvature along its path is negative or nearly zero, unless a doubt says otherwise. Forces had an SCF tolerance of 1e-6 eV an atom, which is looser than the default. Each energy had the default, and the program's search for lower electronic states.", "PBEsol": "Converged in the same way at its own lattice constant (-0.1%), with a cutoff of 420 eV. r²SCAN+rVV10's points didn't give its barriers, so it had a search of its own, from those paths.", "RPBE": "Converged in the same way at its own lattice constant (+1.4%), with a cutoff of 420 eV. Its points began at r²SCAN+rVV10's, and it had no search of its own for other sites or paths.", "search": "The learned potential PET-MAD-S v1.6.0, corrected to this case's 49 r²SCAN+rVV10 points, proposed the structures. From 22 unlike places it found 10 sites and traced 11 paths between sites, and 4 exchanges with one surface atom, of which DFT followed the lowest if it came within about 0.6 eV of the hops. Every energy here is DFT's, but which sites a saddle joins, and the stability of each point in other directions, rest on that corrected potential.", "left_out": "The energies have no zero-point or thermal part, and no spin–orbit coupling. The cell is neutral, and the surface has no defects but those named."}, "known_errors": ["Against 5 measured barriers along steps, r²SCAN+rVV10's median error is 35% (0.27 eV), and against 10 measured Ehrlich–Schwoebel barriers it is 0.15 eV (120% of their mean size), with 0.68 eV the worst. PBEsol's are 39% and 136%, and RPBE's 30% and 98%. Always guessing the median measured value would err by 18% and 0.05 eV (44%), so both miss our marks. It was noticed afterwards that one measured descent probably counts from a trap at the step's brink. Counted so, r²SCAN+rVV10's median error falls to 0.10 eV (85%), which still misses. Real steps have kinks, at which descent can be easier. On flat faces, mostly of metals, r²SCAN+rVV10's barriers have a median error of 26% against 87 measurements, which misses our mark of 20%.", "Against 26 measured adsorption energies of metal atoms, nearly all on metals, r²SCAN+rVV10's median error is 26% (0.53 eV; always guessing the measured median gives 15%), and it binds too strongly in 21. That misses our mark of 10%.", "A harder search from other starts, begun on another potential, was made for 7 random cases of this sort (1 slower one had not ended, and may do worse). It changed none of 27 barriers by over 0.03 eV, and 1 more had a value in only one of the searches. Rearranged structures are only met by chance, and it met one over 0.1 eV below the usual search's lowest in none of those cases.", "In 4 random cases at steps, one more layer with a finer k-mesh and more vacuum changed barriers by a mean of 0.02 eV (4% of their mean size) and at most 0.05 eV, and adsorption energies by a mean of 0.01 eV (1% or less of their mean size) and at most 0.01 eV. It changed one case's Ehrlich–Schwoebel barriers by more, from +0.09 to -0.06 eV by a hop, and from -0.07 to -0.16 by exchange. Wider terraces weren't tried. "], "meanings": "An adsorption energy is from the clean slab and the free atom, and is negative where the atom binds. The terrace's hop runs along the step, between the first and second rows behind the edge's own. A barrier for descending counts from the lowest site at the brink, or from the terrace's if the brink has none. An Ehrlich–Schwoebel barrier is the descent's saddle less that of the terrace's hop. In an exchange the adatom takes the place of an atom of the edge, and pushes it out to the step's foot. Exchange on the terrace and along the foot isn't covered, though on some (100) faces it is the terrace's easier move.", "doubts": ["Some of these results are doubtful; see the notes after them."], "energies_eV": {"barrier for hopping on the terrace": {"r²SCAN+rVV10": 0.299, "PBEsol": 0.362, "RPBE": 0.326}, "barrier for hopping along the step's foot": {"r²SCAN+rVV10": 1.098, "PBEsol": 1.108, "RPBE": 1.007}, "barrier for descending by a hop": {"PBEsol": 1.334}, "Ehrlich–Schwoebel barrier, by a hop": {"PBEsol": 0.205}, "barrier for descending by exchange": {"PBEsol": 0.0}, "Ehrlich–Schwoebel barrier, by exchange": {"PBEsol": -1.129}, "energy at the step's foot, from the terrace": {"r²SCAN+rVV10": -1.527, "PBEsol": -1.556, "RPBE": -1.254}, "adsorption energy at the step's foot": {"r²SCAN+rVV10": -6.849, "PBEsol": -7.584, "RPBE": -5.91}, "adsorption energy in the rearranged structure": {"r²SCAN+rVV10": -8.204}}, "agreement_between_methods": ["The barrier for hopping along the step's foot spans 0.101 eV among these 3 methods, or 9% of their mean size.", "They disagree on the sign of the Ehrlich–Schwoebel barrier, by a hop.", "The adsorption energy at the step's foot spans 1.674 eV among these 3 methods, or 25% of their mean size.", "Of descent by a hop and descent by exchange, descent by exchange is lower in PBEsol, while the two lie within 0.02 eV in r²SCAN+rVV10 and RPBE."], "sites_and_saddles_in_r²SCAN+rVV10": {"terrace site": {"nearest_neighbours_A": "1 Ir at 2.42, 2 Ir at 2.44", "distance_beyond_the_edge's_row_A": -2.93, "height_over_the_edge's_row_A": 1.72, "most_displaced_atom_of_the_slab": "Ir, by 0.31 Å", "adatom's_Bader_charge_e": -0.09, "adatom's_Hirshfeld_moment_muB": 0.96, "cell's_moment_muB": 1.91, "atoms_around_the_adatom_A": "Ir 0.00 0.00 0.00; Ir 0.00 1.45 -1.94; Ir 1.56 -1.17 -1.46; Ir -1.56 -1.17 -1.46; Ir 0.00 -3.28 -1.10; Ir -2.71 1.28 -1.97; Ir 2.71 1.28 -1.97; Ir 0.00 -0.69 -3.76"}, "saddle on the terrace": {"energy_over_the_terrace_site_eV": 0.299, "nearest_neighbours_A": "2 Ir at 2.41", "distance_beyond_the_edge's_row_A": -3.43, "height_over_the_edge's_row_A": 1.95, "most_displaced_atom_of_the_slab": "Ir, by 0.18 Å", "adatom's_Bader_charge_e": -0.06, "adatom's_Hirshfeld_moment_muB": 1.24, "cell's_moment_muB": 1.78, "change_in_the_work_function_eV": -0.39, "adatom's_rough_share_of_the_motion_along_the_path": 0.92, "atoms_around_the_adatom_A": "Ir 0.00 0.00 0.00; Ir -0.77 0.89 -2.10; Ir 0.72 -1.64 -1.61; Ir 1.97 0.74 -2.04; Ir -2.06 -1.46 -1.61; Ir 3.39 -1.51 -1.67; Ir 0.65 3.08 -2.59; Ir -3.46 0.76 -2.11; Ge -0.79 -3.88 -1.19; Ir -0.72 -1.22 -3.93"}, "site at the brink": {"energy_over_the_terrace_site_eV": -0.064, "nearest_neighbours_A": "2 Ir at 2.46, 1 Ir at 2.50", "distance_beyond_the_edge's_row_A": -1.56, "height_over_the_edge's_row_A": 2.0, "most_displaced_atom_of_the_slab": "Ir, by 0.12 Å", "adatom's_Bader_charge_e": -0.11, "adatom's_Hirshfeld_moment_muB": 0.49, "cell's_moment_muB": 0.71, "change_in_the_work_function_eV": -0.39, "atoms_around_the_adatom_A": "Ir 0.00 0.00 0.00; Ir 1.41 0.32 -1.99; Ir -1.41 0.32 -1.99; Ir 0.00 -1.91 -1.61; Ir 0.00 2.58 -2.52; Ge 2.77 -2.06 -1.61; Ge -2.77 -2.06 -1.61"}, "saddle of the descent by a hop": {"energy_over_the_terrace_site_eV": 0.009, "nearest_neighbours_A": "1 Ir at 2.43, 1 Ir at 2.45, 1 Ir at 2.50", "distance_beyond_the_edge's_row_A": -1.44, "height_over_the_edge's_row_A": 1.94, "most_displaced_atom_of_the_slab": "Ir, by 0.36 Å", "adatom's_Bader_charge_e": -0.11, "adatom's_Hirshfeld_moment_muB": 0.84, "cell's_moment_muB": 1.43, "change_in_the_work_function_eV": -0.37, "adatom's_rough_share_of_the_motion_along_the_path": 0.18, "atoms_around_the_adatom_A": "Ir 0.00 0.00 0.00; Ir -1.39 0.45 -1.94; Ir 0.39 -1.87 -1.54; Ir 1.45 0.49 -1.98; Ir 0.05 2.70 -2.48; Ge -2.80 -1.89 -1.59; Ge 2.90 -2.06 -1.53"}, "site at the step's foot": {"energy_over_the_terrace_site_eV": -1.527, "nearest_neighbours_A": "1 Ir at 2.48, 1 Ge at 2.48, 1 Ir at 2.52, 1 Ir at 2.59, 1 Ir at 2.86", "distance_beyond_the_edge's_row_A": 2.06, "height_over_the_edge's_row_A": -0.02, "most_displaced_atom_of_the_slab": "Ge, by 0.26 Å", "adatom's_Bader_charge_e": -0.18, "adatom's_Hirshfeld_moment_muB": 0.0, "change_in_the_work_function_eV": -0.09, "atoms_around_the_adatom_A": "Ir 0.00 0.00 0.00; Ir -1.21 -0.10 -2.16; Ge -1.36 2.07 -0.15; Ir 1.54 1.96 -0.38; Ir 1.55 -0.09 -2.07; Ir 0.17 -2.34 -1.64; Ir 0.16 2.24 -2.63; Ir -2.57 -2.38 -1.72; Ir 2.88 -2.38 -1.72"}, "saddle along the step's foot": {"energy_over_the_terrace_site_eV": -0.429, "nearest_neighbours_A": "1 Ir at 2.41, 1 Ir at 2.57, 1 Ir at 2.63", "distance_beyond_the_edge's_row_A": 2.77, "height_over_the_edge's_row_A": -0.11, "most_displaced_atom_of_the_slab": "Ir, by 0.18 Å", "adatom's_Bader_charge_e": -0.06, "adatom's_Hirshfeld_moment_muB": 0.49, "cell's_moment_muB": 0.85, "change_in_the_work_function_eV": -0.15, "adatom's_rough_share_of_the_motion_along_the_path": 0.93, "atoms_around_the_adatom_A": "Ir 0.00 0.00 0.00; Ir 0.44 0.67 -2.28; Ir -0.96 -1.66 -1.72; Ir 0.38 2.56 -0.43; Ir 1.73 -1.62 -1.70; Ir -2.30 0.64 -2.13; Ge -2.32 2.70 -0.37; Ir 3.15 0.64 -2.18; Ir -0.96 2.96 -2.68; Ge 3.12 2.69 -0.38"}, "rearranged structure": {"energy_over_the_terrace_site_eV": -2.882, "nearest_neighbours_A": "1 Ir at 2.62, 1 Ge at 2.62, 1 Ir at 2.64, 2 Ir at 2.65, 1 Ir at 2.66, 1 Ir at 2.70, 1 Ir at 2.71", "distance_beyond_the_edge's_row_A": 0.01, "height_over_the_edge's_row_A": -0.01, "most_displaced_atom_of_the_slab": "Ge, by 2.58 Å, with its neighbours 2 Ir at 2.53, 1 Ir at 2.59, 1 Ir at 2.62, 1 Ir at 2.70 Å", "adatom's_Bader_charge_e": -0.14, "adatom's_Hirshfeld_moment_muB": 0.0, "change_in_the_work_function_eV": 0.06, "atoms_around_the_adatom_A": "Ir 0.00 0.00 0.00; Ir -1.35 0.21 -2.23; Ge 1.36 -2.20 0.39; Ir 1.39 0.22 -2.24; Ir 1.39 2.22 -0.41; Ir -1.35 2.24 -0.42; Ir -2.66 0.01 0.00; Ir -0.02 -2.07 -1.72; Ir 2.71 -0.01 0.02; Ir 0.02 2.56 -2.71; Ir -2.70 -2.10 -1.68; Ir 2.77 -2.09 -1.71"}}, "clean_surface": {"work_function_eV": {"r²SCAN+rVV10": 5.29, "PBEsol": 5.26, "RPBE": 5.02}}, "free_atom": {"moment_muB": {"r²SCAN+rVV10": 3.0, "PBEsol": 3.0, "RPBE": 3.0}}, "notes_on_the_results": {"doubts": ["The search met a structure in which the atom has gone beneath the surface, or displaced or reacted with its atoms, and which is 1.35 eV lower in r²SCAN+rVV10 and 1.38 eV lower in PBEsol. So any barriers are those of a metastable adatom. In r²SCAN+rVV10 that structure is the exchange's end.", "In r²SCAN+rVV10 and PBEsol a path between sites leads down into a rearranged structure, on the corrected potential. It wasn't counted as a hop, so the atom may well sink or react before it hops, and no rates are given."]}, "run_times": ["r²SCAN+rVV10 relaxation of a bulk metal in the DFT code (1 atoms): 12 s on 8 vCPUs (AMD EPYC).", "r²SCAN+rVV10 relaxation of a clean slab (80 atoms): 1,267 s on 16 vCPUs (AMD EPYC).", "search for sites and paths on the learned potential PET-MAD-S v1.6.0 (81 atoms): 1,121 s on 8 vCPUs (AMD EPYC).", "r²SCAN+rVV10 single points that steer the search in the DFT code, 9 runs (81 atoms): 300 to 753 s each on 16 vCPUs (AMD EPYC, Intel Xeon).", "search for sites and paths on the learned potential PET-MAD-S v1.6.0, corrected to the DFT points so far, 14 runs (81 atoms): 256 to 2,109 s each on 8 vCPUs (AMD EPYC, Intel Xeon).", "r²SCAN+rVV10 points that settle a minimum, and its search for lower states, in the DFT code, 5 runs (81 atoms): 773 to 2,962 s each on 16 vCPUs (AMD EPYC, Intel Xeon).", "r²SCAN+rVV10 points that settle a saddle, and its search for lower states, in the DFT code, 6 runs (81 atoms): 1,057 to 3,694 s each on 16 vCPUs (AMD EPYC, Intel Xeon).", "r²SCAN+rVV10 single point of a clean slab, with the search for lower states, in the DFT code (80 atoms): 1,000 s on 16 vCPUs (AMD EPYC).", "r²SCAN+rVV10 states of a free atom in the DFT code (1 atoms): 242 s on 8 vCPUs (AMD EPYC).", "r²SCAN+rVV10 single points for the adatom's vibrations in the DFT code, 4 runs (81 atoms): 414 to 3,815 s each on 16 vCPUs (AMD EPYC, Intel Xeon).", "PBEsol relaxation of a bulk metal in the DFT code (1 atoms): 8 s on 8 vCPUs (AMD EPYC).", "PBEsol relaxation of a clean slab, 2 runs (80 atoms): 214 to 490 s each on 16 vCPUs (Intel Xeon).", "PBEsol single point of a clean slab, with the search for lower states, in the DFT code (80 atoms): 595 s on 16 vCPUs (Intel Xeon).", "PBEsol states of a free atom in the DFT code (1 atoms): 30 s on 8 vCPUs (AMD EPYC).", "PBEsol points that settle a minimum, and its search for lower states, in the DFT code, 8 runs (81 atoms): 503 to 1,651 s each on 16 vCPUs (AMD EPYC, AMD EPYC 9755, Intel Xeon).", "PBEsol points that settle a saddle, and its search for lower states, in the DFT code, 9 runs (81 atoms): 792 to 3,015 s each on 16 vCPUs (AMD EPYC 9755, Intel Xeon).", "PBEsol single points that steer the search in the DFT code, 8 runs (81 atoms): 147 to 1,140 s each on 16 vCPUs (AMD EPYC, AMD EPYC 9755, Intel Xeon, Intel Xeon 6975P-C).", "PBEsol points that settle a saddle, and its search for lower states, in the DFT code (81 atoms): 60 s on one H100.", "RPBE relaxation of a bulk metal in the DFT code (1 atoms): 9 s on 8 vCPUs (AMD EPYC).", "RPBE relaxation of a clean slab, 2 runs (80 atoms): 112 to 500 s each on 16 vCPUs (AMD EPYC, Intel Xeon).", "RPBE single point of a clean slab, with the search for lower states, in the DFT code (80 atoms): 1,101 s on 16 vCPUs (Intel Xeon).", "RPBE states of a free atom in the DFT code (1 atoms): 49 s on 8 vCPUs (AMD EPYC).", "RPBE points that settle a minimum, and its search for lower states, in the DFT code, 3 runs (81 atoms): 1,087 to 2,027 s each on 16 vCPUs (AMD EPYC, Intel Xeon).", "RPBE points that settle a saddle, and its search for lower states, in the DFT code, 5 runs (81 atoms): 577 to 2,360 s each on 16 vCPUs (AMD EPYC, Intel Xeon).", "RPBE points that settle a minimum, and its search for lower states, in the DFT code, 2 runs (81 atoms): 58 to 62 s each on one H100."]}